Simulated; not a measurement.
{"formula": "Zr2GeSi", "space_group": "P2_1/m", "property": "Bader charges", "method": {"name": "r²SCAN, with Bader's analysis of the density", "program": "our DFT code", "known_error": "In our tests on over 100 crystals, our DFT code's and VASP's mean charges of an element differed by 0.01 e in the median, and by about 0.3 e at most, in perchlorates, where our DFT code's match a calculation with all the electrons."}, "notes": ["A Bader charge is not an oxidation state: in a salt it's usually smaller, and in an alloy it also counts how the atoms share the space.", "Our own script averages the atoms' charges, and gives any maximum of the density on a bond between two like atoms of a non-metal or metalloid to those atoms.", "Electrons between the atoms, as in an electride, count as an atom's unless the density has a maximum there."], "structure": {"cell": {"a": 5.372, "b": 3.803, "c": 7.596, "beta": 110.54}, "sites": [["Zr", "2e", 0.2102, 0.25, 0.4246], ["Zr", "2e", 0.7228, 0.25, 0.9309], ["Ge", "2e", 0.6256, 0.25, 0.2911], ["Si", "2e", 0.1264, 0.25, 0.7912]], "relaxed_in": "r²SCAN", "starting_structure": "a calculated one from the Alexandria database"}, "values": {"mean_charges_e": {"Zr": 1.33, "Ge": -1.35, "Si": -1.3}, "mean_basin_volumes_Å3": {"Zr": 15.3, "Ge": 21.4, "Si": 20.6}}, "ground_state": {"method": "r²SCAN", "program": "our DFT code", "energy_above_hull_meV_per_atom": 16, "magnetic_order": "none"}, "notes_on_the_results": {"notes": ["The remaining notes are on the crystal's structure and ground state.", "The crystal lies 16 meV per atom above another structure of this formula, one from OQMD in space group P2_1/m too but with its atoms arranged differently."]}, "run_times": {"this_property": ["Our DFT code, r²SCAN single point with Bader charges (8 atoms, 630 k-points): 12 s on 16 vCPUs (AMD EPYC)."]}}